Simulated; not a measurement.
{"formula": "PbPaWO6", "space_group": "P-31c", "property": "effective masses", "method": {"name": "r²SCAN without spin–orbit coupling or phonons, as the bare bands' conductivity masses, averaged over each edge's carriers at 300 K", "program": "The DFT code and BoltzTraP2 26.3.1", "known_error": "Our tests don't cover masses that fail their checks, or that are from a gap under 0.1 eV."}, "notes": ["Carrier masses, by BoltzTraP2 on the DFT code's bands in r²SCAN without spin–orbit coupling, whose gap is 0.06 eV. They are averaged over the carriers in all of a band edge's valleys at 300 K, with one relaxation time. Below, k is in the reciprocal axes of the conventional cell. The figures in these notes are only a guide, and aren't given as values.", "In reality an actinide's 5f bands are much changed by spin–orbit coupling and by correlation, which are left out, so the figures for any edge that is made of them are only a rough guide.", "The remaining notes are on the crystal's structure and ground state.", "Few compounds of Pa have been made, so a missing competing phase is likelier than usual.", "The magnetic orders were compared without spin–orbit coupling, which is strong on W, and can change which is lowest.", "r²SCAN can choose the wrong magnetic order, or give one to a crystal that really has none."], "caution": "Some of these results are doubtful; see the notes after them.", "structure": {"cell": {"a": 5.65, "c": 10.186}, "sites": [["Pb", "2b", 0, 0, 0], ["Pa", "2c", "1/3", "2/3", 0.25], ["W", "2d", "2/3", "1/3", 0.25], ["O", "12i", 0.0285, 0.3857, 0.6459]], "relaxed_in": "r²SCAN", "starting_structure": "a calculated one from the Alexandria database"}, "values": {"electron_mass_mₑ": null, "hole_mass_mₑ": null}, "ground_state": {"method": "r²SCAN", "program": "dft", "energy_above_hull_meV_per_atom": 150, "magnetic_order": "ferromagnetic", "kind_of_order_is_decided_in_this_method": false}, "notes_on_the_results": {"notes": ["Electrons, whose edge lies at a point near k = (0.67, −0.33, 0.33): 1.27 mₑ in the ab plane and 1.07 along c, with a harmonic mean of 1.20. Their density-of-states mass, that of one band with both spins which would hold as many carriers as all their valleys do, is 1.12 mₑ. At the edge's own wavevector, the next band of its spin lies 0.49 eV higher. Among the states within 0.1 eV of the edge, that vertical distance falls to about 0.29 eV. The other spin's edge lies about 0.25 eV higher.", "Holes, whose edge lies at Γ: 4.66 mₑ in the ab plane and 26.4 along c, with a harmonic mean of 6.42. Their density-of-states mass, that of one band with both spins which would hold as many carriers as all their valleys do, is 5.93 mₑ. At the edge's own wavevector, the next band of its spin lies 0.01 eV lower. Among the states within 0.1 eV of the edge, that vertical distance falls to zero. The other spin's edge lies about 2.42 eV lower.", "With a gap under 0.1 eV the masses are unsure, since a slight error in the levels could close it, or change a light mass greatly.", "The remaining notes are on the crystal's structure and ground state.", "The magnetic order is undecided, since the lowest states are too close to rank with confidence.", "The W ions lie on a symmetry axis and, by a rough count from the net moment, may have their d level partly filled, and no run started from a Jahn–Teller distortion that alternates from ion to ion. So r²SCAN could have missed a gap that needs such a distortion, or an order of the orbitals or charges.", "Without a U, the gap in r²SCAN of a compound with moments on an open d shell can be several times too narrow."]}, "run_times": {"this_property": ["r²SCAN single point with band energies, 6 runs (18 atoms, 384 k-points, spin-polarised): from 21 s (bands at 2 k-points) to 69 s (bands at 320 k-points) on 16 vCPUs (Intel Xeon), summing to 5.0 min.", "BoltzTraP2, band interpolation and Boltzmann transport (18 atoms, 8 bands, 377 irreducible k-points): 5 s on 4 vCPUs (Intel Xeon).", "Together these used 81 vCPU-minutes."]}}